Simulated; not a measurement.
{"material": "amorphous Sc₀.₉Mg₀.₁O₁.₄₅ on monolayer MoTe₂", "family": "amorphous insulators on monolayer channels", "design": {"channel": "MoTe2", "host": "Sc", "guest": "Mg", "share": 0.1, "nitrogen": 0}, "what": "one cell of amorphous Sc₀.₉Mg₀.₁O₁.₄₅", "formula": "Mg4Sc40O64", "method": "Quenched from the melt with the learned potential PET-MAD, which also gave the vibrations, and relaxed with its cell in r²SCAN (our DFT code). The gap with vibrations is from one snapshot, so its difference from the gap at rest is noisy. A gap is at Γ. It passes over one filled level for every 20 anions, and up to as many empty ones that are spread over fewer than ten atoms. Our DFT code is version 0.2.0, and VASP is version 6.6.1, in our patched build r10. PET-MAD gives forces in two ways, as the gradient of its energy and by a quicker direct prediction, which needn't agree with it. This cell was quenched with the gradient, and the glasses in the method's own check against measurements with the direct forces. The optical permittivity is from r²SCAN in VASP.", "check_against_measurements": {"summary": "This method failed its check, against 20 barriers for holes by photoemission on MoS₂ and WS₂ of one or more layers. A change of insulator was 1.31 eV off (root mean square), where 0.5 was allowed and predicting no change gives 1.28. The values were 1.0 eV off, and the worst, one each of TiO₂ and ZnO, 2.5 eV. Three changes of channel on silica were 0.95 eV off, against 0.57. Six conduction edges by internal photoemission were from 0.4 eV too low to 1.4 eV too high. These figures are from before hydrogen was tethered to the anions in the melt. The channel's gap, which the barrier for electrons subtracts, is unchecked, as are the density, the permittivity and the bonds.", "properties": {}}, "caveats": ["By our own rule, a cell is partly crystallised if its cations' strongest Bragg peak is over half a perfect crystal's. Glassy ones have 0.15 to 0.4 of it, and some lie between.", "The hybrid's gaps of these glasses can miss those of real films by about 2 eV either way. Silica's is 9.9 eV against a measured 8.9 (Afanas'ev and Stesmans, 2000)."], "quench_ps": 14.1, "partly_crystallised": false, "density_g_cm3": 3.731, "optical_permittivity_zz": 4.148, "gap_ev": {"r2scan": 4.27, "hse06": 5.443, "dielectric_dependent_pbe0": 6.115, "dielectric_dependent_pbe0_with_vibrations": 5.724}, "cations": {"Mg": {"anions_around": 5.25, "median_bond_angstrom": 2.06}, "Sc": {"anions_around": 6.05, "median_bond_angstrom": 2.121}}, "largest_force_left_ev_angstrom": 0.031, "structure_from_learned_potential": {"lattice_angstrom": [[10.922, 0.0, 0.0], [0.0, 10.922, 0.0], [0.0, 0.0, 10.922]], "sites_fractional": [["Sc", 0.1365, 0.8457, 0.3966], ["Mg", 0.0829, 0.1846, 0.4881], ["Sc", 0.4054, 0.5053, 0.6053], ["O", 0.1734, 0.0303, 0.0323], ["Sc", 0.9023, 0.8744, 0.5559], ["O", 0.6209, 0.026, 0.3222], ["Sc", 0.574, 0.024, 0.9463], ["Sc", 0.9453, 0.4162, 0.9824], ["O", 0.7296, 0.2847, 0.1949], ["O", 0.8388, 0.4988, 0.1318], ["O", 0.3825, 0.6472, 0.2346], ["Sc", 0.1356, 0.1886, 0.9426], ["O", 0.272, 0.636, 0.5118], ["O", 0.0171, 0.478, 0.2904], ["O", 0.529, 0.2049, 0.8214], ["O", 0.084, 0.3597, 0.8646], ["Sc", 0.1186, 0.4046, 0.6847], ["O", 0.9781, 0.2876, 0.1207], ["Mg", 0.6359, 0.0837, 0.6817], ["Sc", 0.1341, 0.5562, 0.4066], ["Mg", 0.6124, 0.4246, 0.4545], ["Sc", 0.775, 0.5983, 0.8192], ["O", 0.6989, 0.9149, 0.6309], ["O", 0.1561, 0.5804, 0.7657], ["Sc", 0.9525, 0.0556, 0.3258], ["O", 0.6431, 0.4761, 0.8875], ["O", 0.9213, 0.5915, 0.9279], ["Sc", 0.9741, 0.6365, 0.1525], ["Sc", 0.2778, 0.0019, 0.1924], ["O", 0.4911, 0.559, 0.4526], ["O", 0.5657, 0.6078, 0.0545], ["O", 0.125, 0.6926, 0.2801], ["O", 0.489, 0.8447, 0.518], ["O", 0.6542, 0.0998, 0.0906], ["O", 0.729, 0.0441, 0.839], ["Sc", 0.4103, 0.7182, 0.4035], ["O", 0.337, 0.8542, 0.0829], ["Sc", 0.8714, 0.3302, 0.5613], ["O", 0.6139, 0.8734, 0.0472], ["Sc", 0.4889, 0.5851, 0.8871], ["Sc", 0.5007, 0.7566, 0.1255], ["O", 0.016, 0.2412, 0.6509], ["O", 0.9692, 0.1104, 0.9399], ["O", 0.3305, 0.627, 0.977], ["O", 0.1737, 0.856, 0.8008], ["Sc", 0.3763, 0.998, 0.4758], ["Sc", 0.8195, 0.1789, 0.0581], ["O", 0.1175, 0.5188, 0.0756], ["O", 0.0953, 0.9551, 0.2467], ["O", 0.8821, 0.7247, 0.7134], ["O", 0.0236, 0.4727, 0.546], ["Sc", 0.7302, 0.6511, 0.3091], ["Sc", 0.4469, 0.4705, 0.26], ["O", 0.0808, 0.7636, 0.0451], ["O", 0.8749, 0.0275, 0.1589], ["O", 0.4155, 0.6628, 0.7168], ["O", 0.6422, 0.7231, 0.8128], ["O", 0.9535, 0.9819, 0.7027], ["O", 0.7576, 0.2183, 0.6569], ["O", 0.0222, 0.7331, 0.5062], ["Sc", 0.0075, 0.9431, 0.0563], ["Sc", 0.6629, 0.4495, 0.0892], ["O", 0.9048, 0.8585, 0.9302], ["O", 0.8048, 0.4735, 0.6863], ["Sc", 0.2402, 0.7247, 0.6759], ["Sc", 0.8834, 0.6048, 0.5621], ["Sc", 0.3152, 0.2604, 0.4017], ["O", 0.8102, 0.302, 0.914], ["O", 0.4867, 0.102, 0.586], ["O", 0.4081, 0.0874, 0.0199], ["O", 0.2458, 0.3053, 0.0414], ["O", 0.2818, 0.3629, 0.5972], ["O", 0.2443, 0.884, 0.5708], ["Sc", 0.6605, 0.3402, 0.7673], ["Sc", 0.2351, 0.6954, 0.121], ["Sc", 0.3843, 0.213, 0.6836], ["Sc", 0.1439, 0.004, 0.6678], ["O", 0.3809, 0.1102, 0.3085], ["O", 0.2543, 0.1324, 0.5448], ["O", 0.4993, 0.347, 0.1148], ["Sc", 0.2251, 0.484, 0.9277], ["O", 0.5975, 0.7814, 0.29], ["O", 0.8396, 0.7504, 0.2037], ["O", 0.313, 0.8764, 0.3383], ["O", 0.2455, 0.1185, 0.8003], ["O", 0.4953, 0.3158, 0.3654], ["Sc", 0.7173, 0.929, 0.1864], ["Sc", 0.8855, 0.1368, 0.7788], ["Mg", 0.7889, 0.8755, 0.7981], ["Sc", 0.4186, 0.2693, 0.9735], ["O", 0.2679, 0.4315, 0.3213], ["O", 0.461, 0.9285, 0.8171], ["O", 0.5435, 0.3869, 0.6292], ["O", 0.6274, 0.506, 0.2646], ["O", 0.8323, 0.9404, 0.397], ["O", 0.793, 0.4562, 0.4384], ["Sc", 0.0197, 0.7388, 0.8658], ["Sc", 0.8664, 0.3703, 0.2805], ["O", 0.1518, 0.2194, 0.3236], ["O", 0.0468, 0.9984, 0.4859], ["Sc", 0.1383, 0.3586, 0.1974], ["Sc", 0.536, 0.8139, 0.6997], ["Sc", 0.6573, 0.891, 0.4458], ["Sc", 0.565, 0.1814, 0.2409], ["O", 0.7635, 0.7191, 0.4784], ["Sc", 0.3038, 0.9543, 0.9168], ["O", 0.9154, 0.2277, 0.4076], ["O", 0.3836, 0.4178, 0.8504]]}, "structure_after_r2scan": {"lattice_angstrom": [[10.986, -0.185, 0.172], [-0.185, 10.859, 0.206], [0.172, 0.206, 10.901]], "sites_fractional": [["Sc", 0.1367, 0.8478, 0.3963], ["Mg", 0.0766, 0.1861, 0.4933], ["Sc", 0.4074, 0.5076, 0.606], ["O", 0.1718, 0.0233, 0.0269], ["Sc", 0.9006, 0.8851, 0.5594], ["O", 0.6058, 0.0248, 0.3307], ["Sc", 0.5724, 0.026, 0.95], ["Sc", 0.951, 0.4171, 0.9804], ["O", 0.7272, 0.2825, 0.197], ["O", 0.846, 0.4945, 0.1246], ["O", 0.3782, 0.6477, 0.2359], ["Sc", 0.138, 0.1842, 0.9363], ["O", 0.2743, 0.6353, 0.5115], ["O", 0.0202, 0.4727, 0.2906], ["O", 0.529, 0.2028, 0.8238], ["O", 0.0894, 0.3571, 0.863], ["Sc", 0.1188, 0.4095, 0.6822], ["O", 0.9734, 0.283, 0.1274], ["Mg", 0.635, 0.0852, 0.6849], ["Sc", 0.1453, 0.5471, 0.4004], ["Mg", 0.6078, 0.4204, 0.4522], ["Sc", 0.7759, 0.5991, 0.8154], ["O", 0.6984, 0.9186, 0.6357], ["O", 0.1641, 0.5789, 0.7632], ["Sc", 0.9615, 0.0643, 0.3213], ["O", 0.6443, 0.4723, 0.8922], ["O", 0.9258, 0.5844, 0.9092], ["Sc", 0.977, 0.6317, 0.1653], ["Sc", 0.2825, 0.0005, 0.1838], ["O", 0.4981, 0.5634, 0.4509], ["O", 0.5538, 0.5924, 0.0659], ["O", 0.1278, 0.6904, 0.2818], ["O", 0.4859, 0.8442, 0.523], ["O", 0.6509, 0.0981, 0.0956], ["O", 0.7278, 0.0437, 0.8415], ["Sc", 0.4157, 0.7223, 0.3993], ["O", 0.3387, 0.8507, 0.0782], ["Sc", 0.8728, 0.3383, 0.559], ["O", 0.6196, 0.8728, 0.0478], ["Sc", 0.4932, 0.5817, 0.8891], ["Sc", 0.4997, 0.7521, 0.1204], ["O", 0.0129, 0.2481, 0.6517], ["O", 0.9689, 0.1101, 0.942], ["O", 0.3342, 0.626, 0.9757], ["O", 0.1783, 0.8539, 0.7979], ["Sc", 0.383, 0.9996, 0.4703], ["Sc", 0.8212, 0.1781, 0.0615], ["O", 0.116, 0.5154, 0.0699], ["O", 0.0956, 0.955, 0.2453], ["O", 0.8787, 0.7332, 0.7124], ["O", 0.0228, 0.4815, 0.5457], ["Sc", 0.7208, 0.6499, 0.3216], ["Sc", 0.4523, 0.4749, 0.2478], ["O", 0.0794, 0.7601, 0.0458], ["O", 0.8728, 0.0246, 0.1625], ["O", 0.42, 0.6612, 0.7166], ["O", 0.6386, 0.7196, 0.8209], ["O", 0.9561, 0.9868, 0.7075], ["O", 0.7579, 0.2234, 0.661], ["O", 0.0135, 0.7459, 0.5045], ["Sc", 0.0035, 0.9375, 0.0614], ["Sc", 0.6693, 0.4442, 0.0885], ["O", 0.903, 0.854, 0.9352], ["O", 0.7974, 0.4778, 0.6828], ["Sc", 0.2502, 0.7254, 0.6743], ["Sc", 0.8827, 0.6142, 0.5582], ["Sc", 0.3095, 0.2588, 0.3943], ["O", 0.8142, 0.3019, 0.9151], ["O", 0.4883, 0.0999, 0.5879], ["O", 0.4044, 0.0845, 0.0239], ["O", 0.2442, 0.3013, 0.0388], ["O", 0.2796, 0.3674, 0.5962], ["O", 0.2425, 0.8864, 0.565], ["Sc", 0.6604, 0.3421, 0.766], ["Sc", 0.2345, 0.6915, 0.1168], ["Sc", 0.3914, 0.2174, 0.6771], ["Sc", 0.1475, 0.0028, 0.665], ["O", 0.3758, 0.115, 0.3002], ["O", 0.257, 0.1352, 0.5417], ["O", 0.5009, 0.3389, 0.115], ["Sc", 0.2282, 0.4825, 0.9227], ["O", 0.5938, 0.7816, 0.2903], ["O", 0.8447, 0.7392, 0.2179], ["O", 0.3178, 0.8783, 0.3346], ["O", 0.2494, 0.1173, 0.797], ["O", 0.4892, 0.3166, 0.3656], ["Sc", 0.7064, 0.9361, 0.1927], ["Sc", 0.8864, 0.1404, 0.781], ["Mg", 0.7866, 0.8762, 0.8072], ["Sc", 0.4183, 0.2687, 0.9744], ["O", 0.268, 0.4286, 0.3106], ["O", 0.4654, 0.9277, 0.8215], ["O", 0.5367, 0.3785, 0.6292], ["O", 0.6328, 0.4983, 0.2645], ["O", 0.8294, 0.9538, 0.4004], ["O", 0.7922, 0.4642, 0.4359], ["Sc", 0.0183, 0.7435, 0.8653], ["Sc", 0.8629, 0.3697, 0.2803], ["O", 0.1423, 0.2138, 0.3236], ["O", 0.0472, 0.0027, 0.4852], ["Sc", 0.1348, 0.3541, 0.1935], ["Sc", 0.5392, 0.8154, 0.7044], ["Sc", 0.6588, 0.8922, 0.4532], ["Sc", 0.5589, 0.184, 0.2434], ["O", 0.7551, 0.7237, 0.486], ["Sc", 0.3024, 0.9523, 0.9117], ["O", 0.9125, 0.233, 0.4111], ["O", 0.3885, 0.4193, 0.8491]]}, "run_times": ["r²SCAN and HSE06 on the channel in our DFT code, 2 runs (3 to 12 atoms): 17 to 235 s each on 16 vCPUs (AMD EPYC, Intel Xeon).", "melt and quench of the film with PET-MAD, 16 runs (159 atoms): 1,037 to 3,453 s each on 4 vCPUs (AMD EPYC, Intel Xeon).", "relaxation of the sheet on the film with PET-MAD and D3, 16 runs (195 atoms): 449 to 844 s each on 4 vCPUs (AMD EPYC).", "r²SCAN+rVV10 relaxation of the stack in our DFT code, 15 runs (195 atoms): 122 to 194 s each on 16 vCPUs (AMD EPYC).", "melt, quench and vibrations of the glass with PET-MAD, on its energy's gradient, 6 runs (108 atoms): 1,767 to 1,915 s each on 4 vCPUs (Intel Xeon).", "r²SCAN relaxation of the glass in our DFT code, 6 runs (108 atoms): 91 to 303 s each on 16 vCPUs (AMD EPYC, Intel Xeon).", "levels of the glass in our DFT code, once with HSE06 and twice with dielectric-dependent PBE0, 6 runs (108 atoms): 228 to 357 s each on 16 vCPUs (AMD EPYC).", "r²SCAN+rVV10 relaxation of the stack in our DFT code, with no result as it stopped with an error, 2 runs: 103 to 145 s each on 16 vCPUs (AMD EPYC)."]}